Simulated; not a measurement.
{"formula": "YScRuO6", "space_group": "P-31c", "property": "magnetocrystalline anisotropy and orbital moments", "method": {"name": "r²SCAN with spin–orbit coupling, by second variation with a local stand-in for r²SCAN's exchange–correlation kernel in the spins' response", "program": "dft", "known_error": "On 20 ferromagnetic metals in our tests, given their measured structures and orders, it had the measured easy direction for 15 and the anisotropy constant within a factor of two for 10, but another order can reverse its sign."}, "notes": ["These values belong to the calculated collinear order, which may well not be the real one, and another order would have others.", "The finest k-mesh has 1,568 points, with 129 empty bands and a smearing of 0.1 eV.", "The remaining notes are on the crystal's structure and ground state.", "Without a U, r²SCAN can turn an insulating oxide or halide with moments into a metal.", "r²SCAN can give a metal moments that are too large, or that the real one lacks, and can choose the wrong order."], "caution": "The crystal's structure or ground state is in some doubt; see the notes after the results.", "values": {"anisotropy_constant_MJ_per_m3": null}, "structure": {"cell": {"a": 5.228, "c": 9.568}, "sites": [["Y", "2b", 0, 0, 0], ["Sc", "2c", "1/3", "2/3", 0.25], ["Ru", "2d", "2/3", "1/3", 0.25], ["O", "12i", 0.0254, 0.3681, 0.6379]], "relaxed_in": "r²SCAN", "starting_structure": "a calculated one from the Alexandria database"}, "ground_state": {"method": "r²SCAN", "program": "dft", "energy_above_hull_meV_per_atom": 84, "magnetic_order": "ferromagnetic"}, "notes_on_the_results": {"notes": ["None of the figures below is given as a value, since it is an oxide or a halide that comes out as a metal, which is often false and then spoils the anisotropy.", "Spin–orbit coupling is added to the collinear state by second variation. In r²SCAN the spin moments within atomic spheres are Ru 1.13, O 0.06 μB. The net spin moment gives μ₀M = 0.21 T.", "The spins come out lying in the plane at right angles to c. Along c they cost 1.79 meV per magnetic atom more, so K = −2.54 MJ/m³, to within about 0.13 from the k-points and their smearing.", "Orbital moments within atomic spheres, in second variation, with the spins along c and then along [1 −1 0], and positive where parallel to the atom's spin: Ru −0.047 and −0.076; O −0.001 and −0.003 μB.", "The remaining notes are on the crystal's structure and ground state.", "The Ru ions lie on a symmetry axis and, by a rough count from the net moment, may have their d level partly filled. Uniform strains that split it led to no clearly lower state, but no run started from a Jahn–Teller distortion that alternates from ion to ion. So r²SCAN could have missed a gap that needs such a distortion, or an order of the orbitals or charges.", "The ground state leaves out spin–orbit coupling, which is strong on Ru, and can change or remove the moments, and with them the order and any gap."]}, "run_times": {"this_property": ["r²SCAN single point with force-theorem magnetic anisotropy, 2 runs (18 atoms, 196 k-points, spin-polarised): 37 s and 86 s (1,568-point k-mesh for the non-self-consistent bands) on 16 vCPUs (AMD EPYC).", "pymatgen, Ewald sums of magnetic dipoles: 2 s on 4 vCPUs (AMD EPYC).", "Together these used 33 vCPU-minutes."]}}